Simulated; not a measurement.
{"formula": "Ag3SiF7", "space_group": "Cm", "property": "orbital make-up of the electronic states", "method": {"name": "r²SCAN, with Löwdin's projections of the states", "program": "our DFT code", "known_error": "In our tests on 61 crystals, our DFT code and VASP agreed within 0.05 eV on a centre and 1 point on a share nine times in ten, but another choice of orbitals often changes a share by 10 to 60% of itself, and typically moves a centre by 0.1 eV, or by 0.3 for an early metal's d and 0.7 for a metal's p."}, "notes": ["Our DFT code projects the states on free atoms' orbitals, made orthogonal by Löwdin's method, and our own script averages over energy, so counts and shares are approximate.", "A shell's centre is the mean energy of the middle 80% of its filled states, over all its element's atoms, and its marks are the means around their 10% and 90% points. Its count includes its share of the bonds, so a formally empty shell has one too.", "What a shell has below the lowest energy that is counted, as in the 2s bands of N, O and F, is left out, so its count can be short.", "Energies are from the valence-band top, and states are counted down to −12 eV. A shell may have gaps between its marks, so its centre is a mean and needn't be a level. Weight in a distant band can pull a mark far out, and the centre too.", "The shares of the highest filled and the lowest empty state are means over any states that are degenerate with them. Those within 0.3 eV can differ, since a flatter band nearby can outweigh that state.", "The remaining notes are on the crystal's structure and ground state.", "r²SCAN puts Cu's and Ag's filled d levels too high, so such a compound's gap is typically 1 to 2 eV too narrow, and can close."], "caution": "Some of these results are doubtful; see the notes after them.", "structure": {"cell": {"a": 7.152, "b": 7.198, "c": 5.945, "beta": 111.52}, "sites": [["Ag", "2a", 0, 0, 0], ["Ag", "4b", 0.0599, 0.2254, 0.4437], ["Si", "2a", 0.5027, 0, 0.9668], ["F", "2a", -0.0767, 0, 0.5881], ["F", "2a", 0.3993, 0, 0.1877], ["F", "2a", 0.6093, 0, 0.7573], ["F", "4b", 0.168, 0.3337, 0.1284], ["F", "4b", 0.3427, 0.1677, 0.8193]], "relaxed_in": "r²SCAN", "starting_structure": "a calculated one from the Alexandria database"}, "values": {"filled_shells": {"Ag 4d": {"electrons_per_atom": 9.9, "centre_eV": -1.2, "lower_mark_eV": -2.8, "upper_mark_eV": -0.4}, "Si 3p": {"electrons_per_atom": 0.6, "centre_eV": -6.67, "lower_mark_eV": -6.9, "upper_mark_eV": -4.9}, "F 2p": {"electrons_per_atom": 5.7, "centre_eV": -4.41, "lower_mark_eV": -6.8, "upper_mark_eV": -2.2}}, "shares_within_0.3_eV_of_the_valence_band_top_percent": {"Ag 4d": 73, "F 2p": 25, "the rest": 3}, "shares_within_0.3_eV_of_the_conduction_band_bottom_percent": {"Ag 4d": 8, "F 2p": 6, "the rest": 85}, "shares_of_the_highest_filled_state_percent": {"Ag 4d": 72, "F 2p": 26, "the rest": 2}, "shares_of_the_lowest_empty_state_percent": {"Ag 4d": 9, "F 2p": 4, "the rest": 87}}, "ground_state": {"method": "r²SCAN", "program": "our DFT code", "energy_above_hull_meV_per_atom": 26, "magnetic_order": "none"}, "notes_on_the_results": {"notes": ["The rest of the states lies in shells that aren't named, such as most elements' outer s, or in no orbital, as between the atoms. At the conduction-band bottom it is so large that the named shells are a poor description. Most metals' empty p shells aren't projected on, so their neighbours' counts and shares take in part of that weight.", "The remaining notes are on the crystal's structure and ground state.", "The crystal's relaxation moved far from the starting structure."]}, "run_times": {"this_property": ["Our DFT code, r²SCAN single point with density of states (11 atoms, 5×5×5 k-mesh, 1,440-point k-mesh for the density of states): 32 s on 16 vCPUs (AMD EPYC)."]}}